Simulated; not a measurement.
{"formula": "Mg6CuIn2", "space_group": "P-62m", "property": "orbital make-up of the electronic states", "method": {"name": "r²SCAN, with Löwdin's projections of the states", "program": "our DFT code", "known_error": "In our tests on 61 crystals, our DFT code and VASP agreed within 0.05 eV on a centre and 1 point on a share nine times in ten, but another choice of orbitals often changes a share by 10 to 60% of itself, and typically moves a centre by 0.1 eV, or by 0.3 for an early metal's d and 0.7 for a metal's p."}, "notes": ["Our DFT code projects the states on free atoms' orbitals, made orthogonal by Löwdin's method, and our own script averages over energy, so counts and shares are approximate.", "A shell's centre is the mean energy of the middle 80% of its filled states, over all its element's atoms, and its marks are the means around their 10% and 90% points. Its count includes its share of the bonds, so a formally empty shell has one too.", "Energies are from the Fermi level, and states are counted down to −12 eV, or −17 for In 5s and In 5p. A shell may have gaps between its marks, so its centre is a mean and needn't be a level. Weight in a distant band can pull a mark far out, and the centre too.", "Densities of states are of both spins, and are converged to about 5%, except beside narrow peaks and in dips. Those at the Fermi level are averaged over about 0.1 eV, so beside a steep edge they take in its tail.", "These states are calculated without spin–orbit coupling, which would split In 5p."], "caution": "Some of these results are doubtful; see the notes after them.", "structure": {"cell": {"a": 8.001, "c": 3.401}, "sites": [["Mg", "3f", 0.3674, 0, 0], ["Mg", "3g", 0.7452, 0, 0.5], ["Cu", "1a", 0, 0, 0], ["In", "2d", "1/3", "2/3", 0.5]], "relaxed_in": "r²SCAN", "starting_structure": "a calculated one from the Alexandria database"}, "values": {"filled_shells": {"Cu 3d": {"electrons_per_atom": 9.9, "centre_eV": -3.37, "lower_mark_eV": -3.7, "upper_mark_eV": -2.9}, "In 5s": {"electrons_per_atom": 1.6, "centre_eV": -5.63, "lower_mark_eV": -8.0, "upper_mark_eV": -1.8}, "In 5p": {"electrons_per_atom": 3.4, "centre_eV": -2.56, "lower_mark_eV": -5.6, "upper_mark_eV": -0.5}}, "states_at_the_fermi_level_per_eV_per_atom": 0.38, "mean_states_per_eV_per_atom_in_ranges_from_the_fermi_level": {"−1.5 to 0 eV": 0.35, "−0.3 to 0 eV": 0.31, "0 to 0.3 eV": 0.38, "0 to 1.5 eV": 0.33}, "shares_at_the_fermi_level_percent": {"In 5p": 44, "In 5s": 3, "Cu 3d": 1, "the rest": 52}, "states_at_the_fermi_level_per_eV_per_atom_of_its_element": {"Cu 3d": 0.038, "In 5s": 0.05, "In 5p": 0.75}}, "ground_state": {"method": "r²SCAN", "program": "our DFT code", "energy_above_hull_meV_per_atom": 5, "magnetic_order": "none"}, "notes_on_the_results": {"notes": ["Within 1.5 eV of the Fermi level the density of states, per eV and atom and averaged over about 0.1 eV, is highest (0.40) at −1.35 eV. Within 1.5 eV of the Fermi level it is lowest (0.26) at +0.85 eV.", "The rest of the states lies in shells that aren't named, such as most elements' outer s, or in no orbital, as between the atoms. At the Fermi level it is so large that the named shells are a poor description. Most metals' empty p shells aren't projected on, so their neighbours' counts and shares take in part of that weight."]}, "run_times": {"this_property": ["Our DFT code, r²SCAN single point with density of states (9 atoms, 250 k-points, 1,900-point k-mesh for the density of states): 19 s on 16 vCPUs (AMD EPYC)."]}}